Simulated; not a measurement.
{"formula": "CuTaO3", "space_group": "R-3", "property": "Bader charges", "method": {"name": "r²SCAN, with Bader's analysis of the density", "program": "our DFT code", "known_error": "In our tests on over 100 crystals, our DFT code's and VASP's mean charges of an element differed by 0.01 e in the median, and by about 0.3 e at most, in perchlorates, where our DFT code's match a calculation with all the electrons."}, "notes": ["A Bader charge is not an oxidation state: in a salt it's usually smaller, and in an alloy it also counts how the atoms share the space.", "Our own script averages the atoms' charges, and gives any maximum of the density on a bond between two like atoms of a non-metal or metalloid to those atoms.", "The values leave out spin–orbit coupling.", "The remaining notes are on the crystal's structure and ground state.", "r²SCAN binds monovalent Cu in oxides too weakly against divalent Cu and the metal, by about 0.1 eV for each Cu atom in our test against measurement. So it makes Cu₂O unstable against CuO and Cu, though the real one is stable.", "r²SCAN puts Cu's and Ag's filled d levels too high, so such a compound's gap is typically 0.8 to 1.5 eV too narrow, and can close."], "caution": "The crystal's structure or ground state is in some doubt; see the notes after the results.", "structure": {"cell": {"a": 5.281, "c": 14.358}, "sites": [["Cu", "6c", 0, 0, 0.12], ["Ta", "6c", 0, 0, 0.3475], ["O", "18f", 0.012, 0.3749, 0.9242]], "relaxed_in": "r²SCAN", "starting_structure": "a calculated one from the Open Quantum Materials Database"}, "values": {"mean_charges_e": {"Cu": 0.86, "Ta": 2.91, "O": -1.26}, "mean_basin_volumes_Å3": {"Cu": 11.7, "Ta": 9.3, "O": 12.3}}, "ground_state": {"method": "r²SCAN", "program": "our DFT code", "energy_above_hull_meV_per_atom": 146, "magnetic_order": "none"}, "notes_on_the_results": {"notes": ["The remaining notes are on the crystal's structure and ground state.", "Another structure of this formula, one from the Materials Project in space group C2/m, lies 104 meV per atom below the crystal."]}, "run_times": {"this_property": ["Our DFT code, r²SCAN single point with Bader charges (10 atoms, 7×7×7 k-mesh): 14 s on 4 vCPUs (AMD EPYC)."]}}